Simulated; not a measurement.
{"formula": "C10H16N2O8", "space_group": "P-1", "property": "electric field gradients and quadrupole couplings", "method": {"name": "r²SCAN+rVV10", "program": "dft", "known_error": "In our tests on 74 crystals, 83 quadrupole couplings of various elements lay typically 10% from the measured ones, and within 25% four times in five, though small ones can be far off."}, "notes": ["The gradients are for atoms at rest. Vzz is the tensor's principal value of largest size. A coupling is the size of eQVzz/h, for the isotope's tabulated quadrupole moment Q (Stone, IAEA, INDC(NDS)-0833, 2021). A site's number counts its element's sites in the structure's order.", "Our tests had no ²H, and no ¹⁴N in a molecule. Where water or a CH₃, NH₃ or NH₄ group turns, a measured coupling is an average, and can be far smaller.", "The remaining notes are on the crystal's structure and ground state.", "In a crystal of molecules, the gap in r²SCAN+rVV10 was typically 35 to 45% narrower than by G₀W₀ in our tests."], "caution": "Some of these results are doubtful; see the notes after them.", "structure": {"cell": {"a": 5.734, "b": 6.216, "c": 8.76, "alpha": 91.97, "beta": 96.36, "gamma": 105.37}, "sites": [["C", "2i", 0.0323, 0.2576, 0.3248], ["C", "2i", 0.1521, 0.2966, 0.7012], ["C", "2i", 0.2585, 0.2609, 0.4256], ["C", "2i", 0.3082, 0.2754, 0.5793], ["C", "2i", 0.4184, 0.9796, 0.0634], ["H", "2i", 0.1414, 0.7658, 0.4953], ["H", "2i", 0.196, 0.7105, 0.1557], ["H", "2i", 0.2018, 0.6731, 0.9651], ["H", "2i", 0.2725, 0.0618, 0.0447], ["H", "2i", 0.4067, 0.2573, 0.3594], ["H", "2i", 0.4432, 0.6574, 0.0935], ["H", "2i", 0.4942, 0.2821, 0.6249], ["H", "2i", 0.4758, 0.9593, 0.8249], ["O", "2i", 0.0395, 0.2712, 0.1858], ["O", "2i", 0.0792, 0.7488, 0.3343], ["O", "2i", 0.1719, 0.7618, 0.6156], ["O", "2i", 0.2549, 0.3575, 0.8346], ["N", "2i", 0.3067, 0.7362, 0.0682]], "relaxed_in": "r²SCAN+rVV10", "starting_structure": "a measured one from the Crystallography Open Database"}, "values": {"sites": {"C1": {"Vzz_1e21_V_per_m2": 3.51, "asymmetry": 0.72}, "C2": {"Vzz_1e21_V_per_m2": 3.56, "asymmetry": 0.32}, "C3": {"Vzz_1e21_V_per_m2": 2.99, "asymmetry": 0.56}, "C4": {"Vzz_1e21_V_per_m2": 3.23, "asymmetry": 0.41}, "C5": {"Vzz_1e21_V_per_m2": 3.49, "asymmetry": 0.39}, "H1": {"Vzz_1e21_V_per_m2": 1.35, "asymmetry": 0.35, "isotope": "2H", "quadrupole_coupling_size_MHz": 0.093, "highest_NQR_line_MHz": 0.078}, "H2": {"Vzz_1e21_V_per_m2": 2.53, "asymmetry": 0.02, "isotope": "2H", "quadrupole_coupling_size_MHz": 0.175, "highest_NQR_line_MHz": 0.132}, "H3": {"Vzz_1e21_V_per_m2": 2.81, "asymmetry": 0.07, "isotope": "2H", "quadrupole_coupling_size_MHz": 0.194, "highest_NQR_line_MHz": 0.149}, "H4": {"Vzz_1e21_V_per_m2": 2.6, "asymmetry": 0.08, "isotope": "2H", "quadrupole_coupling_size_MHz": 0.18, "highest_NQR_line_MHz": 0.138}, "H5": {"Vzz_1e21_V_per_m2": 2.78, "asymmetry": 0.06, "isotope": "2H", "quadrupole_coupling_size_MHz": 0.192, "highest_NQR_line_MHz": 0.147}, "H6": {"Vzz_1e21_V_per_m2": 2.57, "asymmetry": 0.02, "isotope": "2H", "quadrupole_coupling_size_MHz": 0.178, "highest_NQR_line_MHz": 0.134}, "H7": {"Vzz_1e21_V_per_m2": 2.8, "asymmetry": 0.07, "isotope": "2H", "quadrupole_coupling_size_MHz": 0.193, "highest_NQR_line_MHz": 0.148}, "H8": {"Vzz_1e21_V_per_m2": 2.62, "asymmetry": 0.07, "isotope": "2H", "quadrupole_coupling_size_MHz": 0.181, "highest_NQR_line_MHz": 0.139}, "O1": {"Vzz_1e21_V_per_m2": -14.9, "asymmetry": 0.12, "isotope": "17O", "quadrupole_coupling_size_MHz": 9.23, "highest_NQR_line_MHz": 2.76}, "O2": {"Vzz_1e21_V_per_m2": 10.2, "asymmetry": 0.92, "isotope": "17O", "quadrupole_coupling_size_MHz": 6.3, "highest_NQR_line_MHz": 1.69}, "O3": {"Vzz_1e21_V_per_m2": 11.6, "asymmetry": 0.06, "isotope": "17O", "quadrupole_coupling_size_MHz": 7.16, "highest_NQR_line_MHz": 2.15}, "O4": {"Vzz_1e21_V_per_m2": -13.9, "asymmetry": 0.31, "isotope": "17O", "quadrupole_coupling_size_MHz": 8.59, "highest_NQR_line_MHz": 2.53}, "N": {"Vzz_1e21_V_per_m2": 2.68, "asymmetry": 0.15, "Vzz_axis": "towards a neighbouring C", "isotope": "14N", "quadrupole_coupling_size_MHz": 1.32, "highest_NQR_line_MHz": 1.04}}}, "ground_state": {"method": "r²SCAN+rVV10", "program": "dft", "energy_above_hull_meV_per_atom": 161, "magnetic_order": "none"}, "notes_on_the_results": {"notes": ["By Löwdin's projections, N's p orbital along the axis of Vzz holds 1.26 electrons, and the two across it 1.42 each on average. These counts move charge from anions to cations, so they compare only between sites with like neighbours, and to about 0.03 electron. In our tests an imbalance of under 0.2 electron followed the gradient poorly.", "Where the asymmetry is near 1, Vzz's sign and axis say little.", "The remaining notes are on the crystal's structure and ground state.", "Its volume ends 5% smaller than in the measured structure from which it began. The calculation leaves out thermal and zero-point expansion."]}, "run_times": {"this_property": ["r²SCAN+rVV10 single point with electric field gradients (36 atoms, 140 k-points): 16 s on 16 vCPUs (Intel Xeon).", "r²SCAN+rVV10 single point (36 atoms, 140 k-points): 42 s on 16 vCPUs (Intel Xeon).", "Together these used 15 vCPU-minutes."]}}